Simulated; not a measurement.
{"formula": "Ba5Nb3O3F20", "space_group": "P6_3/m", "property": "a calculation that gave no result", "of": {"calculation": "the phonons' Boltzmann equation", "settings": {"functional": "r2SCAN", "temperature": 300, "grain": 100}}, "method": {"name": "the phonons' Boltzmann equation, for the crystal as relaxed in r²SCAN", "program": "dft"}, "notes": ["The remaining notes are on the crystal's structure and ground state.", "Where the moments lie on non-metals, the gap in r²SCAN can be far narrower than a hybrid functional's.", "r²SCAN can choose the wrong magnetic order, or give one to a crystal that really has none."], "caution": "Some of these results are doubtful; see the notes after them.", "structure": {"cell": {"a": 11.837, "c": 7.898}, "sites": [["Ba", "2b", 0, 0, 0], ["Ba", "2c", "1/3", "2/3", 0.25], ["Ba", "6h", 0.4475, 0.0912, 0.25], ["Nb", "6h", 0.0462, 0.7177, 0.25], ["O", "6h", 0.418, 0.3064, 0.25], ["F", "4f", "1/3", "2/3", 0.6261], ["F", "6h", -0.0177, 0.8476, 0.25], ["F", "6h", 0.1581, 0.4067, 0.25], ["F", "12i", 0.0583, 0.7809, 0.0129], ["F", "12i", 0.1034, 0.6104, 0.0976]], "relaxed_in": "r²SCAN", "starting_structure": "a calculated one from the Materials Project"}, "ground_state": {"method": "r²SCAN", "program": "dft", "energy_above_hull_meV_per_atom": 52, "magnetic_order": "ferromagnetic", "kind_of_order_is_decided_in_this_method": false}, "notes_on_the_results": {"notes": ["Those differ slightly, which adds to the error of any difference between the runs, and can by itself fail a check.", "The conductivity isn't settled, since in 1 of the first 2 pairs of displaced supercells the electrons settled with other magnetic moments than the crystal's at rest.", "The remaining notes are on the crystal's structure and ground state.", "The magnetic order is undecided, since the lowest states are too close to rank with confidence.", "The gap depends on the order: in r²SCAN and on the same k-points, another state, with opposed spins and no net moment, has a gap that is 0.11 eV wider."]}, "run_times": {"this_calculation": ["Drawing of randomly displaced supercells: 4 s on 4 vCPUs (Intel Xeon).", "r²SCAN single point (310 atoms, 2 k-points, spin-polarised): 35 min on 32 vCPUs (Intel Xeon).", "r²SCAN single point, 3 runs (spin-polarised): from 2.2 min (186 atoms, 4 k-points) to 7.5 min (310 atoms, 2 k-points) on 16 vCPUs (Intel Xeon), summing to 12 min.", "Together these used 22 vCPU-hours."]}}